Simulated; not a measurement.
{"formula": "MgMo2O2(PO4)2", "space_group": "P1", "property": "band gap", "method": {"name": "HSE06, without phonons or spin–orbit coupling", "program": "dft", "known_error": "In our one test on a magnet of a 4d or 5d metal HSE06's gap was about 2 eV wider than the measured one, and in 44 magnetic insulators of 3d metals it missed by 0.7 eV on average."}, "notes": ["Whether the gap is direct is judged in the zone of the magnetic cell, which is twice as large as the crystal's primitive cell and folds its bands.", "An atomic sphere holds only a third to three quarters of a 4d or 5d ion's spin.", "The remaining notes are on the crystal's structure and ground state.", "The gap in r²SCAN+U may be too narrow, but a U on Mo or W can also open a gap in a crystal that is really a metal.", "r²SCAN+U can choose the wrong magnetic order, or give one to a crystal that really has none."], "caution": "Some of these results are doubtful; see the notes after them.", "structure": {"cell": {"a": 5.269, "b": 5.411, "c": 7.33, "alpha": 108.52, "beta": 108.82, "gamma": 93.04}, "sites": [["Mg", "1a", 0, 0, 0], ["Mo", "1a", 0.6827, 0.4416, 0.0723], ["Mo", "1a", 0.6819, 0.9488, 0.5586], ["P", "1a", 0.078, 0.5503, 0.7944], ["P", "1a", 0.3093, 0.3347, 0.3523], ["O", "1a", 0.0191, 0.7889, 0.7213], ["O", "1a", 0.3727, 0.1203, 0.4485], ["O", "1a", 0.3824, 0.5639, 0.8768], ["O", "1a", 0.3886, 0.2548, 0.1557], ["O", "1a", 0.4246, 0.6121, 0.5029], ["O", "1a", 0.6775, 0.0972, 0.833], ["O", "1a", 0.7229, 0.7728, 0.3213], ["O", "1a", 0.9299, 0.2885, 0.626], ["O", "1a", 0.9745, 0.6207, 0.9815], ["O", "1a", 0.9935, 0.2834, 0.2533]], "relaxed_in": "r²SCAN+U (U = 2.7 eV on Mo)", "starting_structure": "a calculated one from the Materials Project"}, "values": {"band_gap_eV": 1.97, "gap_type": "direct", "least_direct_gap_eV": 1.97, "sizes_of_the_largest_moments_within_atomic_spheres_μB": {"Mo": 1.6, "O": 0.13}}, "ground_state": {"method": "r²SCAN+U", "program": "dft", "energy_above_hull_meV_per_atom": 106, "band_gap_eV": 1.75, "magnetic_order": "antiferromagnetic"}, "notes_on_the_results": {"notes": ["HSE06 can hold up moments and open a false gap in a compound of a 4d or 5d metal that is really a metal, as many ruthenates and molybdates are.", "The remaining notes are on the crystal's structure and ground state.", "Another structure of this formula, one from the Materials Project in space group P-1, lies 69 meV per atom below the crystal."]}, "run_times": {"this_property": ["HSE06 single point with band energies, 2 runs (30 atoms, 3×3×3 k-mesh, bands at 9 k-points, spin-polarised): 1.8 to 1.9 min each on 16 vCPUs (AMD EPYC).", "PBEsol+U single point, 2 runs (30 atoms, 8 k-points, spin-polarised): 29 to 48 s each on 4 vCPUs (Intel Xeon).", "PBEsol+U search for the lowest filling of the orbitals (30 atoms, 8 k-points, spin-polarised, light settings): 89 s on 4 vCPUs (Intel Xeon).", "Together these used 69 vCPU-minutes."]}}